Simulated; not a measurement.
{"formula": "PuOsH5", "space_group": "Cmcm", "property": "relaxed structure and formation energy", "method": {"name": "r²SCAN", "program": "dft", "known_error": "On compounds of Pa to Cm in our tests, with or without rVV10, it missed over 50 measured formation enthalpies by 0.07 to 0.08 eV per atom and 147 volumes by 2.2% on average."}, "notes": ["A learned potential took the relaxation's first steps, and DFT finished it. No distortion of lower symmetry was looked for, except any that an order of spins or orbitals brings, so the crystal may be unstable against one.", "The values with spin–orbit coupling rest on a further run, with no atom moved and the spins started along c. All the others leave it out. With Pa to Cm we haven't tested the coupling's effect on the formation energy against measurement, and it can differ much between functionals and between programs.", "The hull is built from a list of measured and predicted phases of these elements, in the same method. Most of those were relaxed by a learned potential and then loosely by DFT, which in a few left the potential's cell as it was.", "In our tests the cohesive energies of 22 transition metals missed by 0.4 eV per atom on average, and a compound carries its elements' errors in proportion.", "In our tests the cohesive energies of Th to Cm missed by up to 1 eV per atom.", "The density takes Pu's mass number as 244.", "The formation energy leaves out zero-point energy, which matters with so much hydrogen.", "A label such as H1 counts that element's sites, in the structure's order.", "Our list of phases has no other structure of this formula, so none was compared.", "A partly filled 5f shell has several states in r²SCAN, and a calculation can end in one that is up to 0.1 eV per atom above the lowest, with another gap and another ranking of the magnetic orders.", "The moments on plutonium are the spins alone, without the orbital moment, which opposes the spin and is usually as large or larger. The real moments on plutonium, and their order, may be quite different, or they may vanish. With five 5f electrons plutonium's real moment is about 1 μB at most, and with six it is zero, so a larger spin here doesn't mean a larger real moment.", "Plutonium has no stable isotope, so this crystal is radioactive.", "r²SCAN can choose the wrong magnetic order, or give one to a crystal that really has none."], "values": {"formation_energy_eV_per_atom": -0.393, "energy_above_hull_meV_per_atom": 0, "cohesive_energy_eV_per_atom": 3.68, "band_gap_eV": 0.54, "gap_is_direct": true, "least_direct_gap_eV": 0.54, "density_g_per_cm3": 11.37, "volume_Å3_per_atom": 9.17, "magnetic_order": "antiferromagnetic", "kind_of_order_is_decided_in_this_method": null, "net_moment_μB_per_formula_unit": 0.0, "formation_energy_with_spin_orbit_eV_per_atom": -0.376, "band_gap_with_spin_orbit_eV": 0.44, "dimensions_of_bonding": 3, "is_polar": false, "nearest_neighbours_Å": {"Os–H": 1.7, "Pu–H": 2.34}, "neighbours": {"Pu": "14 H (4 at 2.34, 6 at 2.49 and 4 at 2.89 Å) and 6 Os (4 at 3.19 and 2 at 3.27 Å)", "Os": "6 H (4 at 1.70 and 2 at 1.80 Å), 2 Os at 3.13 Å and 6 Pu (4 at 3.19 and 2 at 3.27 Å) [OsH₆ octahedron, angles 84 to 96°]", "H1": "2 Os at 1.80 Å (121° apart) and 2 Pu at 2.49 Å", "H2": "1 Os at 1.70 Å and 3 Pu (1 at 2.34, 1 at 2.49 and 1 at 2.89 Å)"}, "lowest_mixture_of_other_formulas": [{"formula": "PuH3", "space_group": "P6_3/mmc", "share_of_atoms": 0.571, "formation_energy_eV_per_atom": -0.592, "structure_is_from": "the Materials Project"}, {"formula": "H2", "share_of_atoms": 0.286}, {"formula": "Os", "share_of_atoms": 0.143}], "energy_above_that_mixture_meV_per_atom": -54}, "structure": {"cell": {"a": 4.897, "b": 8.373, "c": 6.261}, "sites": [["Pu", "4c", 0, 0.343, 0.25], ["Os", "4a", 0, 0, 0], ["H", "4c", 0, 0.8938, 0.25], ["H", "16h", 0.2429, 0.374, 0.5684]], "relaxed_in": "r²SCAN", "before_relaxation": {"source": "a guess, made by putting other elements into another crystal's structure, and relaxing or resizing it with learned potentials", "space_group": "Cmcm", "cell": {"a": 4.91, "b": 8.279, "c": 6.199}, "sites": [["Pu", "4c", 0, 0.3329, 0.25], ["Os", "4a", 0, 0, 0], ["H", "4c", 0, 0.8873, 0.25], ["H", "16h", 0.24, 0.3742, 0.5684]]}}, "notes_on_the_results": {"notes": ["Through its 14 H, Pu shares faces with 2 Pu and 4 Os, edges with 8 Pu and 2 Os, and corners with 2 Pu. Through its 6 H, Os shares faces with 4 Pu, edges with 2 Pu, and corners with 2 Os (Os–H–Os 121°).", "The formation energy is relative to distorted δ-Pu (not its usual form, antiferromagnetic in r²SCAN, unlike the real metal), hcp Os and H₂ molecules.", "The relaxed crystal is itself among the listed phases, one built by analogy with a form of TmOsH₅.", "Its gap is called direct or indirect in the zone of the magnetic cell, which is twice as large as the crystal's primitive cell and folds its bands. r²SCAN puts the filled 5f levels of plutonium too high and the empty ones too low, so the real gap may be much wider than r²SCAN's.", "Spin–orbit coupling changes the gap by at most a third, and on average narrows the direct gaps by under a third of the least one, so the bands are taken not to be inverted by it.", "A run with spin–orbit coupling can settle in several states, so it was started both afresh and from the saved density of a run without the coupling. The start from the density gives the values with the coupling, since it ended 182 meV per Pu atom below the fresh start, which had no gap, or one under 0.05 eV. These starts can't rule out a still lower state. Each run that read the density was on the DFT code, and its time includes a repeat of the run that saved it."]}, "run_times": {"relaxation_and_ground_state": ["The learned potential PET-OMat, first guess at the structure, which DFT may not use (14 atoms): 10 s on 4 vCPUs (AMD EPYC).", "r²SCAN single point, 5 runs (14 atoms, spin-polarised): from 27 s to 56 s (both of those: 144 k-points, light settings) on 4 vCPUs (Intel Xeon), summing to 3.2 min.", "r²SCAN single point, 10 runs (spin-polarised): from 14 s to 39 s (both of those: 28 atoms, 72 k-points, light settings) on 16 vCPUs (Intel Xeon), summing to 3.9 min.", "r²SCAN relaxation, 3 runs (spin-polarised): from 35 s (28 atoms, 72 k-points, 4 steps) to 1.7 min (14 atoms, 320 k-points, 7 steps) on 16 vCPUs (Intel Xeon), summing to 3.5 min.", "r²SCAN single point with band energies, 3 runs (28 atoms, spin-polarised): from 28 s (160 k-points, bands at 13 k-points) to 51 s (160 k-points, bands at 120 k-points) on 16 vCPUs (Intel Xeon), summing to 1.8 min.", "r²SCAN+SOC single point with band energies, 3 runs (28 atoms, 48 k-points): from 1.8 min (bands at 14 k-points) to 7.2 min (with a search for the band edges over many further k-points) on 16 vCPUs (Intel Xeon), summing to 11 min.", "Together these used 5.6 vCPU-hours."]}}